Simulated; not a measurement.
{"formula": "La3ZnAlS7", "space_group": "P6_3", "property": "Bader charges", "method": {"name": "r²SCAN, with Bader's analysis of the density", "program": "our DFT code", "known_error": "In our tests on over 100 crystals, our DFT code's and VASP's mean charges of an element differed by 0.01 e in the median, and by about 0.3 e at most, in perchlorates, where our DFT code's match a calculation with all the electrons."}, "notes": ["Sites are numbered by element in the order of the structure's list, and are given only where an element's atoms differ by 0.05 e or more.", "A Bader charge is not an oxidation state: in a salt it's usually smaller, and in an alloy it also counts how the atoms share the space.", "Our own script averages the atoms' charges, and gives any maximum of the density on a bond between two like atoms of a non-metal or metalloid to those atoms.", "The remaining notes are on the crystal's structure and ground state.", "A crystal with this formula and space group has been made, but this one began from another, predicted structure, and needn't have the same arrangement of atoms.", "The gap in r²SCAN is typically 20 to 30% too narrow, by our tests."], "values": {"mean_charges_e": {"La": 1.97, "Zn": 0.78, "Al": 2.35, "S": -1.29}, "charges_of_unlike_sites_e": {"S1": -1.42, "S2": -1.16, "S3": -1.39}, "mean_basin_volumes_Å3": {"La": 20.9, "Zn": 13.0, "Al": 5.0, "S": 28.4}}, "structure": {"cell": {"a": 10.273, "c": 6.124}, "sites": [["La", "6c", 0.1381, 0.3753, 0], ["Zn", "2a", 0, 0, 0.0659], ["Al", "2b", "1/3", "2/3", 0.419], ["S", "2b", "1/3", "2/3", 0.7825], ["S", "6c", 0.0931, 0.2487, 0.5348], ["S", "6c", 0.1036, 0.5829, 0.2726]], "relaxed_in": "r²SCAN", "starting_structure": "a calculated one from the Alexandria database"}, "ground_state": {"method": "r²SCAN", "program": "our DFT code", "energy_above_hull_meV_per_atom": 7, "magnetic_order": "none"}, "run_times": {"this_property": ["Our DFT code, r²SCAN single point with Bader charges (24 atoms, 96 k-points): 13 s on 16 vCPUs (AMD EPYC)."]}}